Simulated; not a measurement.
{"film": "organosilicate glass (SiCOH) with two methyl groups to three Si", "gas": "NO", "method": "Plane-wave PAW DFT in VASP 6.6.1, at Γ, in fixed periodic cells with one neutral molecule or atom of the gas. The learned potential PET-MAD-S 1.6, with D3, proposed the sites and paths, and chose the optimiser's steps. It knows no spin, so it was shown N₂ in place of NO. The search can therefore miss places where NO takes an electron from the film or reacts with it. Any structure here was then relaxed on r²SCAN+rVV10's own forces, with a cutoff of 400 eV and VASP's standard PAW datasets for most non-metals. Those settings also gave the vibrations, and leave multiple bonds such as N₂'s about 1% too long. Energies are single points at those structures, with more accurate datasets and a cutoff of 600 eV, in r²SCAN+rVV10, rev-vdW-DF2, PBE0-D3(BJ) and r²SCAN. The last lacks long-range dispersion, and any of them may prefer another site or path than the first's. NO is held in its doublet, and DFT tried it both ways round at each proposed place. Energies have no zero-point or thermal term, unless they say so.", "cells": "The film is modelled by 5 periodic cells, with no surface, which were chosen from 12 for a low energy and a wide gap. Each was built from chosen groups, with no dangling bond, by Wooten, Winer and Weaire's bond switching on our own rough springs, at a chosen 1.45 g/cm³, so its chemistry is assumed, and a deposited film has more defects. The learned potential PET-MAD-S 1.6 then relaxed each, with or without a brief anneal, and kept whichever of 50 or more local disturbances lowered it, and r²SCAN+rVV10 relaxed it to zero stress. This case tried 5 of them, with their atoms relaxed again in VASP.", "check_against_measurements": "This case has no verdict of its own. r²SCAN+rVV10's medians, with zero-point energy, were compared with measurements by marks that were set beforehand. Plain, melt-quenched amorphous SiO₂ passes, against silica glass. For He, Ne, H₂, O₂, Ar and N₂ the barriers to diffusion are off by 0.11 eV (14%) on average, and the permeabilities, at 200 to 1,000 °C, by a factor of 5. With Kr too, the permeabilities' activation energies are off by 0.16 eV (19%). Ar's barriers are too high, and O₂'s and N₂'s too low. SiO₂ of ordinary density that was built by bond switching is too open: its permeabilities are about 30 times too high, and their activation energies just miss their mark of 25%. A looser set of four barriers to diffusion, whose real films may differ from these cells, is off by 44%, and misses its mark of 35%. He's in amorphous ZrSiO₄ is within 1%, and water's is too low by under 10% in SiO₂ and by about a quarter in porous SiCOH, but H₂'s in hydrogenated carbon is six times too high. Against membranes that probably have pores or defects, with no mark, the activation energies of He and H₂ in SiC:H are six to eight times too high, and in the most methylated SiCOH, He's is about 20% too high and CO₂'s a third of the measured one. So a deposited film may pass a gas far more easily than these cells do.", "known_errors": "These are of the barrier to permeation in r²SCAN+rVV10, with percentages of the values' mean size. A case's cells scatter by 0.42 eV (37%) on average, as a standard deviation, so a median of five is itself rough. In cells of 22 films, nearly all of light elements, eight k-points or single points in a second code (our DFT code) each moved it by under 0.01 eV (under 1%) on average. Relaxing at the final settings moved it by 0.02 eV (1%), mostly through one cell that fell by a fifth. In the learned potential, eight copies of the cell with one molecule lowered it by 0.04 eV (3%) on average, and by up to 0.12 eV, in the 20 that converged. A harder search from another seed gave the same value, to 0.03 eV, in 24 of 28 cells, a lower one in two, a higher one in one, and no path in one. ", "film_alone": {"atoms_in_a_cell": {"Si": 27, "C": 18, "O": 45, "H": 54}, "density_g_per_cm3": 1.61, "median_gap_at_Γ_eV": {"r²SCAN+rVV10": 6.12, "rev-vdW-DF2": 5.34, "PBE0-D3(BJ)": 7.88, "r²SCAN": 6.26}}, "definitions": "A cell's path is the lowest that was found on which the gas can go on without end, in any one direction, through the periodic film. A window is a narrow place between two voids, and a top is a maximum of the energy along a path. The barrier to permeation is the highest top's energy minus the free gas's, and is negative where the whole path lies below that. The barrier to diffusion is that top's energy minus the cell's lowest site's, for a gas that has come to equilibrium among the sites. The gas has to stay whole, with no new covalent bond, though it may bind to a metal's ion, and H₂O, NH₃, HF and H₂ to any cation. Nothing here includes pinholes, cracks, grain boundaries, pores wider than a cell or transport after a reaction, any of which can carry far more in a real film. The potential searched the windows, dropping any hop in which the gas reacts, and it alone shows that a path joins up. DFT converged those of its tops that could be the highest, and their rivals, and then relaxed to both sides of the highest. A ring is a loop of the film's bonds at that top. The gas is followed in straight lines from the top to the minima on both sides, and may cross the smallest ring well before or after the top, which counts only if that ring is still whole. A larger ring is also named if one was found around the gas at the top. A top's lowest vibration is taken for the one along the path, and is left out. The gas's vibrations are harmonic, with the film held. One whose force constant is negative or under 0.05 eV/Å² is listed as soft, and is raised to that wherever it's used. The film's strain energy is that of its atoms as they stand, with the gas taken away, minus the relaxed film's. Two of the film's atoms count as bonded up to 0.33 Å beyond their covalent radii's sum, but not a metal to a metal, Si or Ge, nor two cations that only share an edge. A bond is listed as broken or made only if their distance also changes by more than 0.5 Å.", "cells_with_a_value": 5, "doubts": ["Some of these results are doubtful; see the notes after them."], "median_barrier_to_permeation_eV": {"r²SCAN+rVV10": 0.05, "rev-vdW-DF2": 0.16, "PBE0-D3(BJ)": 0.12, "r²SCAN": 0.24}, "methods_with_dispersion_agree_on_that": {"on_the_sign": true, "spread_eV": 0.11}, "median_barrier_to_diffusion_eV": {"r²SCAN+rVV10": 0.36, "rev-vdW-DF2": 0.43, "PBE0-D3(BJ)": 0.35, "r²SCAN": 0.34}, "r²SCAN+rVV10's_medians_with_the_gas's_zero-point_energy_eV": {"permeation": 0.08, "diffusion": 0.36}, "rough_permeability": {"about": "By transition-state theory at each cell's highest top alone: (kT/h) × (q_top/q_gas) × exp(−E/kT) × L²/(3V) ÷ RT. E is the barrier to permeation with no zero-point energy, L the path's repeat and V the cell's volume. q_top is the partition function of the gas's vibrations there, less the lowest, and q_gas the free ideal gas's in a unit volume, both from the bottoms of their wells. Every method takes r²SCAN+rVV10's vibrations. For a dilute gas, the flux through a film is this times the difference in pressure, divided by the thickness. It leaves out other paths and tops, tunnelling, the film's own motion and any change in the film on heating. It's therefore uncertain by a power of ten at best, and by many where the barrier is high, the film is cold or the cells differ.", "median_log10_of_mol_per_m_s_Pa": {"25 °C": {"r²SCAN+rVV10": -16.2, "rev-vdW-DF2": -17.9, "PBE0-D3(BJ)": -17.4, "r²SCAN": -19.4}, "200 °C": {"r²SCAN+rVV10": -15.6, "rev-vdW-DF2": -16.6, "PBE0-D3(BJ)": -16.3, "r²SCAN": -17.6}, "400 °C": {"r²SCAN+rVV10": -15.2, "rev-vdW-DF2": -15.8, "PBE0-D3(BJ)": -15.7, "r²SCAN": -16.6}}, "r²SCAN+rVV10's_in_each_cell": {"25 °C": [-21.5, -14.2, -16.2, -13.3, -16.6], "200 °C": [-19.1, -14.1, -15.6, -13.6, -15.7], "400 °C": [-17.9, -14.0, -15.2, -13.7, -15.2]}}, "by_cell": {"cell 1": {"search": "The potential tried 74 windows and relaxed 42 hops among 77 sites, in 37,147 force calls. The path repeats after 12.1 Å. DFT was run at 1 of its 2 tops, and at 6 of rival paths.", "highest_top": {"energy_above_the_free_gas_eV": {"r²SCAN+rVV10": 0.33, "rev-vdW-DF2": 0.42, "PBE0-D3(BJ)": 0.41, "r²SCAN": 0.53}, "r²SCAN+rVV10": {"it_is": "a converged saddle", "zero-point_energy_above_the_free_gas's_eV": 0.04, "gas's_wavenumbers_per_cm": [130, 130, 180, 190, 1970], "gas's_bonds_Å": [1.166], "nearest_contacts_Å": "O···H 2.32, O···H 2.33, N···H 2.33, O···H 2.35, N···H 2.47, O···H 2.48", "gas's_Bader_charge": -0.04, "gas's_share_of_its_free_spin": 0.97, "from_its_centre_to_the_untouched_film's_nearest_atom_Å": 1.87, "film's_largest_move_Å": "H 0.53", "film's_strain_energy_eV": 0.24, "film's_bonds_changed": "none", "gas's_atoms_from_its_centre_Å": "N 0.10 0.17 0.59; O -0.08 -0.15 -0.52", "film's_atoms_within_4_Å_of_that_centre": "H -2.15 -0.45 0.50; H 2.11 -0.91 -0.31; H -0.72 2.01 -1.19; H -0.88 2.29 0.57; H 1.37 -1.91 0.96; H 2.17 1.64 0.08; H -0.81 -2.45 -1.05; C 2.31 -1.64 0.47; C -0.78 2.77 -0.41; C -3.09 0.09 0.49; H -3.03 0.93 -0.20; H 0.15 3.34 -0.41; H 2.97 -1.17 1.20; H -2.55 -2.14 -1.15; C -1.80 -2.91 -0.95; H 3.43 0.81 -0.84; C 3.18 1.74 -0.33; O -1.97 -2.50 1.86; H -0.24 -0.80 3.67; H -0.70 0.52 -3.74; H 1.51 2.29 2.78; H -3.85 -0.61 0.13; H -0.22 2.36 3.16"}}, "barrier_to_diffusion_eV": {"r²SCAN+rVV10": 0.59, "rev-vdW-DF2": 0.63, "PBE0-D3(BJ)": 0.59, "r²SCAN": 0.59}, "the_step_across_that_top_in_r²SCAN+rVV10": {"gas's_move_Å": 6.2, "film's_largest_move_Å": 0.7, "smallest_ring_found_that_the_gas_passes_through": "our search found none, but can miss a large one", "top_above_the_minima_on_its_two_sides,_at_the_relaxations'_settings_eV": [0.4, 0.59]}}, "cell 2": {"search": "The potential tried 72 windows and relaxed 57 hops among 76 sites, in 32,222 force calls. The path repeats after 17.4 Å. DFT was run at 5 of its 11 tops, and at 6 of rival paths.", "highest_top": {"energy_above_the_free_gas_eV": {"r²SCAN+rVV10": -0.03, "rev-vdW-DF2": 0.0, "PBE0-D3(BJ)": 0.01, "r²SCAN": 0.13}, "r²SCAN+rVV10": {"it_is": "the highest of a few structures that were relaxed across the path, as no saddle converged near the proposed one", "zero-point_energy_above_the_free_gas's_eV": 0.02, "gas's_wavenumbers_per_cm": [80, 80, 100, 120, 1980], "gas's_bonds_Å": [1.165], "nearest_contacts_Å": "N···H 2.51, O···H 2.56, O···H 2.61, N···H 2.63, O···H 2.64, O···H 2.82", "gas's_Bader_charge": -0.02, "gas's_share_of_its_free_spin": 0.99, "from_its_centre_to_the_untouched_film's_nearest_atom_Å": 1.68, "film's_largest_move_Å": "H 1.38", "film's_strain_energy_eV": 0.1, "film's_bonds_changed": "none", "gas's_atoms_from_its_centre_Å": "N 0.46 0.37 -0.18; O -0.41 -0.32 0.16", "film's_atoms_within_4_Å_of_that_centre": "H -1.07 1.93 1.19; H 1.18 -1.39 1.94; H 1.97 0.18 1.81; H 0.28 -0.03 -2.77; H -1.45 -0.26 -2.46; H -0.34 -1.64 -2.35; H -2.36 -0.09 1.92; C -0.56 -0.72 -2.90; C 1.71 -0.63 2.50; H 2.53 -0.78 -2.03; C -1.89 2.64 1.23; H -2.28 2.77 0.22; H 2.43 2.79 0.80; H -2.74 -1.81 2.07; C -2.88 -0.83 2.53; H -2.68 2.21 1.86; H 0.00 -3.96 0.15"}}, "barrier_to_diffusion_eV": {"r²SCAN+rVV10": 0.3, "rev-vdW-DF2": 0.29, "PBE0-D3(BJ)": 0.27, "r²SCAN": 0.26}, "the_step_across_that_top_in_r²SCAN+rVV10": {"gas's_move_Å": 3.9, "film's_largest_move_Å": 1.9, "smallest_ring_found_that_the_gas_passes_through": "our search found none, but can miss a large one", "top_above_the_minima_on_its_two_sides,_at_the_relaxations'_settings_eV": [0.22, 0.06]}}, "cell 3": {"search": "The potential tried 74 windows and relaxed 78 hops among 121 sites, in 45,560 force calls. The path repeats after 12.3 Å. DFT was run at 2 of its 6 tops, and at 5 of rival paths.", "highest_top": {"energy_above_the_free_gas_eV": {"r²SCAN+rVV10": 0.05, "rev-vdW-DF2": 0.17, "PBE0-D3(BJ)": 0.12, "r²SCAN": 0.24}, "r²SCAN+rVV10": {"it_is": "the highest of a few structures that were relaxed across the path, as no saddle converged near the proposed one", "zero-point_energy_above_the_free_gas's_eV": 0.03, "gas's_wavenumbers_per_cm": [80, 110, 110, 140, 1990], "gas's_bonds_Å": [1.165], "nearest_contacts_Å": "O···H 2.52, N···H 2.59, O···H 2.61, O···H 2.67, N···H 2.71, O···H 2.78", "gas's_Bader_charge": -0.01, "gas's_share_of_its_free_spin": 0.97, "from_its_centre_to_the_untouched_film's_nearest_atom_Å": 1.71, "film's_largest_move_Å": "H 1.23", "film's_strain_energy_eV": 0.2, "film's_bonds_changed": "none", "gas's_atoms_from_its_centre_Å": "N -0.22 -0.45 0.36; O 0.19 0.40 -0.32", "film's_atoms_within_4_Å_of_that_centre": "H -2.25 1.23 0.10; H 1.97 1.24 1.26; H 0.02 -1.41 -2.28; H 0.98 -2.27 -1.04; H -2.03 1.40 -1.65; H 2.47 -0.42 1.61; C 2.22 0.55 2.07; C 0.77 -2.19 -2.11; O -0.47 1.27 2.87; H -2.69 -1.16 1.23; C -2.74 1.53 -0.83; Si 0.84 0.39 3.28; H 2.97 -0.27 -1.69; H 1.69 -1.90 -2.62; O 0.37 -1.17 3.47; H 1.30 -3.20 1.41"}}, "barrier_to_diffusion_eV": {"r²SCAN+rVV10": 0.36, "rev-vdW-DF2": 0.43, "PBE0-D3(BJ)": 0.35, "r²SCAN": 0.34}}, "cell 4": {"search": "The potential tried 72 windows and relaxed 60 hops among 98 sites, in 27,878 force calls. The path repeats after 12.3 Å. DFT was run at 3 of its 6 tops, and at 1 of rival paths.", "highest_top": {"energy_above_the_free_gas_eV": {"r²SCAN+rVV10": -0.1, "rev-vdW-DF2": -0.02, "PBE0-D3(BJ)": -0.08, "r²SCAN": 0.07}, "r²SCAN+rVV10": {"it_is": "the highest of a few structures that were relaxed across the path, as no saddle converged near the proposed one", "zero-point_energy_above_the_free_gas's_eV": 0.02, "gas's_wavenumbers_per_cm": [50, 80, 110, 120, 1970], "gas's_bonds_Å": [1.167], "nearest_contacts_Å": "O···H 2.51, O···H 2.64, N···O 2.79, O···H 2.86, O···H 2.88, N···H 2.97", "gas's_Bader_charge": -0.02, "gas's_share_of_its_free_spin": 0.99, "from_its_centre_to_the_untouched_film's_nearest_atom_Å": 1.74, "film's_largest_move_Å": "H 1.27", "film's_strain_energy_eV": 0.12, "film's_bonds_changed": "none", "gas's_atoms_from_its_centre_Å": "N -0.51 0.36 -0.02; O 0.44 -0.32 0.02", "film's_atoms_within_4_Å_of_that_centre": "H 1.18 1.24 -1.81; H 1.37 -0.12 2.49; H -0.57 -1.31 2.50; H -0.40 -1.98 -2.18; O -2.54 -1.55 0.05; O -1.01 1.82 2.78; C 1.40 2.16 -2.37; Si -2.85 -1.25 1.62; O -2.98 0.35 1.84; H 2.08 1.50 2.49; C 1.60 0.75 3.11; H -3.21 1.49 -0.52; C -1.48 -1.91 2.65; C -1.13 -2.79 -2.09; H 1.14 3.02 -1.74; H 1.65 3.27 0.91; Si -2.74 -2.17 -1.44; H -0.71 -3.56 -1.44; H 3.58 1.61 0.50; H -1.23 -2.94 2.40"}}, "barrier_to_diffusion_eV": {"r²SCAN+rVV10": 0.18, "rev-vdW-DF2": 0.2, "PBE0-D3(BJ)": 0.11, "r²SCAN": 0.13}}, "cell 5": {"search": "The potential tried 72 windows and relaxed 47 hops among 133 sites, in 32,368 force calls. The path repeats after 16.9 Å. DFT was run at 4 of its 5 tops, and at 5 of rival paths.", "highest_top": {"energy_above_the_free_gas_eV": {"r²SCAN+rVV10": 0.08, "rev-vdW-DF2": 0.16, "PBE0-D3(BJ)": 0.17, "r²SCAN": 0.27}, "r²SCAN+rVV10": {"zero-point_energy_above_the_free_gas's_eV": 0.03, "gas's_wavenumbers_per_cm": [90, 100, 130, 150, 1980], "gas's_bonds_Å": [1.165], "nearest_contacts_Å": "O···H 2.47, O···H 2.56, N···H 2.61, O···H 2.66, O···H 2.71, O···H 2.82", "gas's_Bader_charge": -0.02, "gas's_share_of_its_free_spin": 0.97, "from_its_centre_to_the_untouched_film's_nearest_atom_Å": 1.58, "film's_largest_move_Å": "H 1.43", "film's_strain_energy_eV": 0.19, "film's_bonds_changed": "none", "gas's_atoms_from_its_centre_Å": "N 0.22 -0.14 -0.56; O -0.20 0.12 0.49", "film's_atoms_within_4_Å_of_that_centre": "H -0.48 -2.43 0.44; H -1.17 2.23 -0.37; H 2.33 -0.61 0.91; H 2.22 1.17 0.85; H -2.43 1.04 -0.74; H -2.15 -1.90 0.74; C 2.73 0.33 1.32; C -2.06 2.04 -0.97; H 1.67 2.12 -1.50; C -1.38 -2.61 1.03; H 2.51 -1.30 -2.06; O -0.89 1.10 -3.45; O 1.01 0.24 3.60; C 2.74 2.15 -1.72; H 3.01 1.22 -2.22; H 3.79 0.38 1.06; O -1.20 -1.15 3.59; Si -1.04 -2.59 2.84; Si -1.74 2.31 -2.75; H -2.82 2.76 -0.64"}}, "barrier_to_diffusion_eV": {"r²SCAN+rVV10": 0.41, "rev-vdW-DF2": 0.46, "PBE0-D3(BJ)": 0.43, "r²SCAN": 0.39}, "the_step_across_that_top_in_r²SCAN+rVV10": {"gas's_move_Å": 3.6, "film's_largest_move_Å": 1.3, "smallest_ring_found_that_the_gas_passes_through": "our search found none, but can miss a large one", "top_above_the_minima_on_its_two_sides,_at_the_relaxations'_settings_eV": [0.28, 0.01]}}}, "notes_on_the_results": {"doubts": ["In cell 2, r²SCAN+rVV10 confirmed no saddle at 1 of the path's tops, and slid well aside and below the proposal there, so the value may be too low.", "The relaxations from the two sides of cell 3's highest top ended in about the same place, so DFT hasn't shown what it joins.", "The relaxations from the two sides of cell 4's highest top ended in about the same place, so DFT hasn't shown what it joins.", "At cell 4's lowest site, the relaxation stopped at its limit, with forces of up to 0.05 eV/Å."]}, "run_times": ["r²SCAN+rVV10 relaxation and vibrations of the free gas, in VASP (2 atoms): 623 s on 16 vCPUs (Intel Xeon).", "single points in r²SCAN+rVV10, then rev-vdW-DF2, then r²SCAN, then PBE0-D3(BJ), in VASP, 16 runs (2 to 146 atoms): 379 to 4,141 s each on 16 vCPUs (AMD EPYC, Intel Xeon).", "r²SCAN+rVV10 relaxation of the film alone, in VASP, 11 runs (144 atoms): 234 to 955 s each on 16 vCPUs (AMD EPYC, Intel Xeon).", "the search for sites and paths with the learned potential PET-MAD-S 1.6, 5 runs (146 atoms): 6,491 to 9,958 s each on 16 vCPUs (AMD EPYC).", "r²SCAN+rVV10 relaxation of the gas at a site, in VASP, 40 runs (146 atoms): 383 to 4,957 s each on 16 vCPUs (AMD EPYC, Intel Xeon).", "r²SCAN+rVV10 search for the saddle at a top, in VASP, 76 runs (146 atoms): 999 to 14,332 s each on 16 vCPUs (AMD EPYC, Intel Xeon).", "r²SCAN+rVV10 relaxations from both sides of the highest top, in VASP, 5 runs (146 atoms): 1,402 to 8,893 s each on 16 vCPUs (AMD EPYC, Intel Xeon).", "single points in r²SCAN+rVV10, in VASP, 10 runs (144 atoms): 265 to 518 s each on 16 vCPUs (AMD EPYC, Intel Xeon).", "r²SCAN+rVV10 vibrations of the gas in the held film, in VASP, 10 runs (146 atoms): 1,569 to 5,592 s each on 16 vCPUs (AMD EPYC, Intel Xeon)."]}